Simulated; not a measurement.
{"formula": "Na2UO4", "space_group": "Pbam", "property": "Seebeck coefficient against doping and temperature", "of": {"carriers": "holes"}, "method": {"name": "Boltzmann equation at a constant relaxation time, on r²SCAN's bands with spin–orbit coupling", "program": "The DFT code and BoltzTraP2 26.3.1", "known_error": "In our only tests with gaps over 1 eV in r²SCAN, on three oxides and TiCoSb, whose gaps reach 2.2 eV, it fell short of all 14 measured coefficients, typically by a third. Our checks add no k-points between the lines that a note describes, so a value can occasionally be off by several times what they show, above all where many bands cross near an edge, as in a supercell."}, "notes": ["Each mass is that of one parabolic band with as many holes and the same conductivity or Seebeck coefficient.", "The values without an axis are for grains of all orientations side by side.", "While one sign of carrier conducts, the coefficient depends on how the relaxation time changes with energy, and not on its length. The second set of values has scattering in proportion to the density of states, which in doped crystals missed measurements by more, nearly always falling short, and sometimes had the wrong sign.", "Doping only moves the Fermi level in the static crystal's bands, which is crude at 10²¹ per cm³. Phonon drag and polarons are left out, and whether the crystal can be so doped or so heated isn't calculated.", "The remaining notes are on the crystal's structure and ground state.", "Where empty 5f levels set the gap, that in r²SCAN can be far narrower than a hybrid functional's, and we haven't tested it against measurement.", "With spin–orbit coupling a gap in r²SCAN is usually too narrow, so it needn't be nearer the real one than the gap without."], "caution": "Some of these results are doubtful; see the notes after them.", "values": {"net_doping_per_cm3": [1e+18, 1e+19, 1e+20, 1e+21], "seebeck_coefficient_microvolt_per_K": {"300 K": [658, 460, 265, 98], "600 K": [747, 549, 352, 166], "900 K": [794, 596, 398, 206]}, "seebeck_coefficient_with_scattering_by_density_of_states_microvolt_per_K": {"300 K": [604, 406, 213, 51], "600 K": [693, 495, 299, 120], "900 K": [754, 556, 358, 174]}, "seebeck_coefficient_by_axis_microvolt_per_K": {"a": {"300 K": [652, 454, 259, 81], "600 K": [714, 516, 317, 119], "900 K": [743, 544, 346, 144]}, "b": {"300 K": [645, 447, 251, 71], "600 K": [714, 515, 317, 125], "900 K": [749, 550, 352, 155]}, "c": {"300 K": [674, 476, 283, 124], "600 K": [782, 584, 387, 202], "900 K": [829, 630, 433, 238]}}, "conductivity_over_relaxation_time_1e18_per_ohm_m_s": {"300 K": [0.0072, 0.072, 0.71, 6.0], "600 K": [0.0057, 0.057, 0.57, 5.1], "900 K": [0.0048, 0.048, 0.47, 4.4]}, "conductivity_over_relaxation_time_by_axis_1e18_per_ohm_m_s": {"a": {"300 K": [0.0043, 0.043, 0.42, 3.4], "600 K": [0.003, 0.03, 0.29, 2.3], "900 K": [0.002, 0.02, 0.2, 1.7]}, "b": {"300 K": [0.0088, 0.087, 0.85, 6.3], "600 K": [0.0058, 0.058, 0.57, 4.5], "900 K": [0.004, 0.04, 0.4, 3.3]}, "c": {"300 K": [0.0085, 0.085, 0.85, 8.3], "600 K": [0.0084, 0.084, 0.84, 8.4], "900 K": [0.0083, 0.083, 0.83, 8.3]}}, "undoped_seebeck_coefficient_microvolt_per_K": {"900 K": 545}, "undoped_seebeck_coefficient_with_scattering_by_density_of_states_microvolt_per_K": {"900 K": 867}, "undoped_seebeck_coefficient_by_axis_microvolt_per_K": {"a": {"900 K": 934}, "b": {"900 K": 1090}, "c": {"900 K": 310}}, "undoped_conductivity_over_relaxation_time_1e18_per_ohm_m_s": {"900 K": 9.7e-05}, "undoped_conductivity_over_relaxation_time_by_axis_1e18_per_ohm_m_s": {"a": {"900 K": 3.3e-05}, "b": {"900 K": 6.1e-05}, "c": {"900 K": 0.0002}}, "undoped_carriers_of_each_sign_per_cm3": {"900 K": 1.5e+16}, "fermi_level_below_the_valence_band_top_eV": {"300 K": [-0.13, -0.07, -0.01, 0.08], "600 K": [-0.33, -0.21, -0.09, 0.05], "900 K": [-0.55, -0.37, -0.19, 0.01]}, "conductivity_mass_in_electron_masses": {"300 K": [3.9, 3.9, 4.0, 4.7], "600 K": [4.9, 4.9, 5.0, 5.6], "900 K": [5.9, 5.9, 5.9, 6.4]}, "seebeck_mass_in_electron_masses": {"300 K": [3.6, 3.6, 3.6, 3.5], "600 K": [3.6, 3.6, 3.6, 3.6], "900 K": [3.4, 3.4, 3.4, 3.4]}, "highest_power_factor_over_relaxation_time_1e10_W_per_m_K2_s": {"300 K": 6.7, "600 K": 14, "900 K": 19}, "doping_at_that_power_factor_per_cm3": {"300 K": 4e+20, "600 K": 1e+21, "900 K": 1e+21}, "seebeck_coefficient_at_that_power_factor_microvolt_per_K": {"300 K": 153, "600 K": 166, "900 K": 206}, "gap_of_these_bands_eV": 1.86}, "structure": {"cell": {"a": 5.686, "b": 9.694, "c": 3.51}, "sites": [["Na", "4g", 0.0582, 0.3158, 0], ["U", "2b", 0, 0, 0.5], ["O", "4g", 0.211, 0.0543, 0], ["O", "4h", 0.1459, 0.8216, 0.5]], "relaxed_in": "r²SCAN", "starting_structure": "a calculated one from the Materials Project"}, "ground_state": {"method": "r²SCAN", "program": "dft", "energy_above_hull_meV_per_atom": 0, "magnetic_order": "none"}, "notes_on_the_results": {"notes": ["The bands have a gap of 1.86 eV, against a gap of 2.13 eV without spin–orbit coupling. r²SCAN puts empty f bands too low and filled ones too high, so these results would be unreliable if the narrow f bands of U lay near a band edge, which this calculation doesn't tell.", "Within 0.3 eV of their top, the valence bands have maxima at Γ (one valley).", "The sums count the calculated bands' states within 1.2 eV of the band edges, with BoltzTraP2's limit on the Fermi function's argument (fd._FD_XMAX) set to 60. For the second set, our script finds the mean squared velocity at each energy in bins of 0.005 meV, on up to eight randomly shifted k-meshes.", "BoltzTraP2 interpolated the bands from 245 k-points that symmetry leaves distinct, and misses further points near the edges by about 1 meV. The crystal's lattice planes lie up to 9.7 Å apart, so each k-point near a band edge was put on a line of 12 across the zone, at right angles to those planes. As a check, the sums were repeated with lines of half as many, and with a Fourier series that is smoother from one line to the next, each time with other random shifts. That changes the given tables of Seebeck coefficients and conductivities by 3% or less, with a coefficient's size taken as at least 86 μV/K and at most 500.", "The undoped values hang on the gap, and the coefficient above all on the assumption that electrons and holes have the same relaxation time. At 900 K they hold only for a perfect crystal, since a real one's defects can outnumber so few carriers. At 300 and 600 K so few carriers cross the gap that they aren't given.", "The highest power factor is sought among the dopings of 10¹⁷ to 10²¹ per cm³ that give the coefficient the carriers' own sign, and leave the Fermi level within 0.5 eV of the gap. At 600 and 900 K it is still rising at one of those limits."]}, "run_times": {"this_property": ["r²SCAN+SOC single point with band energies, 2 runs (14 atoms, 48 k-points): 44 s (bands at 46 k-points) and 2.8 min (bands at 173 k-points) on 16 vCPUs.", "r²SCAN+SOC single point with band energies (14 atoms, 48 k-points, bands at 68 k-points): 2.2 min on 4 vCPUs (AMD EPYC 9R45).", "BoltzTraP2, band interpolation and Boltzmann transport, 3 runs (14 atoms, 12 bands): from 14 s (134 irreducible k-points) to 16 s (245 irreducible k-points) on 4 vCPUs (AMD EPYC), summing to 44 s.", "BoltzTraP2, band interpolation and search for valleys (14 atoms, 12 bands, 78 irreducible k-points): 2 s on 4 vCPUs (AMD EPYC).", "Together these used 68 vCPU-minutes."]}}